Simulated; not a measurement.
{"formula": "C2H6NO4RbS2", "space_group": "P2_1/c", "property": "refractive index and optical absorption", "method": {"name": "r²SCAN+rVV10 by independent particles, moved to HSE06's gap, without excitons, local fields, phonons or spin–orbit coupling", "program": "dft", "known_error": "In our tests on 54 crystals with direct gaps over 1.2 eV, it missed the refractive index measured below the gap by 3% on average, while Abbe numbers were about a quarter too high, and absorption near the edge was often only half the measured."}, "notes": ["The onsets share the error of HSE06's gap. In our tests on 19 crystals other than halides to which it gave over 6 eV, HSE06 missed the measured gap, mostly an edge of absorption, by 0.65 eV on average, and was usually too narrow.", "The remaining notes are on the crystal's structure and ground state.", "The gap in r²SCAN+rVV10 is typically 20 to 30% too narrow, by our tests."], "values": {"refractive_index_at_long_wavelengths": 1.59, "electronic_permittivity": 2.52, "refractive_index_at_589_nm": 1.6, "refractive_index_at_589_nm_by_polarisation": {"at 20° from a": 1.59, "along b": 1.6, "at 38° from c": 1.61}, "birefringence_at_long_wavelengths": 0.017, "birefringence_at_589_nm": 0.018, "abbe_number": 68, "onset_of_direct_absorption_at_1_per_μm_eV": 7.78, "onset_above_band_gap_eV": 0.67, "onset_of_direct_absorption_at_10_per_μm_eV": 8.43, "direct_absorption_at_589_nm_per_μm": 0, "efficiency_of_an_ideal_solar_cell_0.5_μm_thick_by_direct_absorption_percent": 0.0}, "structure": {"cell": {"a": 7.691, "b": 8.441, "c": 12.204, "beta": 107.55}, "sites": [["Rb", "4e", 0.0694, 0.0283, 0.2935], ["C", "4e", 0.3036, 0.5812, 0.5218], ["C", "4e", 0.4104, 0.1534, 0.6081], ["O", "4e", 0.0083, 0.7262, 0.4055], ["O", "4e", 0.0641, 0.6921, 0.6132], ["O", "4e", 0.3205, 0.5441, 0.247], ["O", "4e", 0.4414, 0.1251, 0.3362], ["N", "4e", 0.2341, 0.6028, 0.0319], ["H", "4e", 0.2324, 0.0321, 0.0125], ["H", "4e", 0.2835, 0.2153, 0.6017], ["H", "4e", 0.3546, 0.6011, 0.4488], ["H", "4e", 0.4137, 0.5867, 0.6026], ["H", "4e", 0.4412, 0.1538, 0.5266], ["H", "4e", 0.5214, 0.2048, 0.6767], ["S", "4e", 0.1398, 0.7286, 0.5199], ["S", "4e", 0.3849, 0.5439, 0.1463]], "relaxed_in": "r²SCAN+rVV10", "starting_structure": "a measured one from the Crystallography Open Database"}, "ground_state": {"method": "r²SCAN+rVV10", "program": "dft", "energy_above_hull_meV_per_atom": 210, "magnetic_order": "none"}, "notes_on_the_results": {"notes": ["Every transition is moved up by 1.14 eV, which makes the least direct gap 7.20 eV, as in HSE06. The band gap in HSE06 is 7.11 eV, and without phonons nothing is absorbed between the two.", "The transition across r²SCAN+rVV10's least direct gap, at Γ, is weak: its Kane energy 2|p|²/m is 0.02 eV, as a mean over polarisations. That is summed over the 4 transitions within about 0.03 eV of the lowest. The first transition at that point whose mean Kane energy is 1 eV or more lies 0.90 eV higher.", "Direct absorption that is under 1 per μm, but can still matter in a thick piece, begins at the least direct gap of 7.20 eV.", "Some polarisation reaches 1 per μm at 7.76 eV, and at 8.07 eV all of them do, a spread of 0.31 eV. The first polarisation lies at 53° from c and the last at 14° from a, 68° apart.", "Up to 14 eV, the mean ε₂, smoothed by 0.1 eV, has peaks of 2.8 at 10.4 eV and 3.0 at 12.8 eV."]}, "run_times": {"this_property": ["HSE06 single point with band energies (64 atoms, 12 k-points, bands at 7 k-points): 40 s on 32 vCPUs (AMD EPYC).", "r²SCAN+rVV10 single point with independent-particle optics (64 atoms, 24 k-points, 12-point k-mesh for the optics, 310 bands, k·p interpolation between the k-points): 50 s on 16 vCPUs (AMD EPYC).", "r²SCAN+rVV10 single point with independent-particle optics (64 atoms, 24 k-points, 1 k-point for the optics, 120 empty bands): 35 s on 16 vCPUs (AMD EPYC).", "Together these used 44 vCPU-minutes."]}}